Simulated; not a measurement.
{"formula": "C10H18O2", "space_group": "C2", "property": "orbital make-up of the electronic states", "method": {"name": "r²SCAN+rVV10, with Löwdin's projections of the states", "program": "our DFT code", "known_error": "In our tests on 61 crystals, our DFT code and VASP agreed within 0.05 eV on a centre and 1 point on a share nine times in ten, but another choice of orbitals often changes a share by 10 to 60% of itself, and typically moves a centre by 0.1 eV, or by 0.3 for an early metal's d and 0.7 for a metal's p."}, "notes": ["Our DFT code projects the states on free atoms' orbitals, made orthogonal by Löwdin's method, and our own script averages over energy, so counts and shares are approximate.", "A shell's centre is the mean energy of the middle 80% of its filled states, over all its element's atoms, and its marks are the means around their 10% and 90% points. Its count includes its share of the bonds, so a formally empty shell has one too.", "Energies are from the valence-band top, and states are counted down to −12 eV. A shell may have gaps between its marks, so its centre is a mean and needn't be a level. Weight in a distant band can pull a mark far out, and the centre too.", "The shares of the highest filled and the lowest empty state are means over any states that are degenerate with them. Those within 0.3 eV can differ, since a flatter band nearby can outweigh that state.", "The rest of the states lies in shells that aren't named, such as most elements' outer s, or in no orbital, as between the atoms.", "The remaining notes are on the crystal's structure and ground state.", "In a crystal of molecules, the gap in r²SCAN+rVV10 was typically 35 to 45% narrower than by G₀W₀ in our tests."], "caution": "Some of these results are doubtful; see the notes after them.", "values": {"filled_shells": {"C 2p": {"electrons_per_atom": 3.0, "centre_eV": -4.43, "lower_mark_eV": -8.6, "upper_mark_eV": -1.3}, "H 1s": {"electrons_per_atom": 0.7, "centre_eV": -5.05, "lower_mark_eV": -10.5, "upper_mark_eV": -1.8}, "O 2p": {"electrons_per_atom": 4.8, "centre_eV": -3.7, "lower_mark_eV": -8.2, "upper_mark_eV": -0.7}}, "shares_within_0.3_eV_of_the_valence_band_top_percent": {"C 2p": 78, "H 1s": 14, "O 2p": 7, "the rest": 1}, "shares_within_0.3_eV_of_the_conduction_band_bottom_percent": {"C 2p": 69, "H 1s": 17, "O 2p": 1, "the rest": 13}, "shares_of_the_highest_filled_state_percent": {"C 2p": 80, "H 1s": 14, "O 2p": 5, "the rest": 1}, "shares_of_the_lowest_empty_state_percent": {"C 2p": 52, "H 1s": 25, "O 2p": 1, "the rest": 22}}, "structure": {"cell": {"a": 18.263, "b": 5.748, "c": 8.977, "beta": 95.57}, "sites": [["C", "4c", 0.0457, 0, 0.2147], ["C", "4c", 0.0986, 0.5215, 0.612], ["C", "4c", 0.1012, 0.6212, 0.4583], ["C", "4c", 0.1123, 0.8848, 0.4647], ["C", "4c", 0.1145, 0.5312, 0.8904], ["C", "4c", 0.1189, 0.9996, 0.3122], ["C", "4c", 0.1228, 0.6307, 0.7389], ["C", "4c", 0.158, 0.8691, 0.7361], ["C", "4c", 0.1768, 0.9367, 0.5809], ["C", "4c", 0.1793, 0.8937, 0.2277], ["H", "4c", 0.004, 0.095, 0.2698], ["H", "4c", 0.0252, 0.8232, 0.193], ["H", "4c", 0.0515, 0.0833, 0.1073], ["H", "4c", 0.0504, 0.5759, 0.3891], ["H", "4c", 0.0629, 0.9594, 0.5075], ["H", "4c", 0.0736, 0.3503, 0.6195], ["H", "4c", 0.0835, 0.3686, 0.8826], ["H", "4c", 0.0857, 0.6545, 0.9574], ["H", "4c", 0.119, 0.9964, 0.775], ["H", "4c", 0.1347, 0.1815, 0.3344], ["H", "4c", 0.1462, 0.5403, 0.404], ["H", "4c", 0.1677, 0.4973, 0.9531], ["H", "4c", 0.1655, 0.7164, 0.1914], ["H", "4c", 0.1915, 0.1211, 0.5808], ["H", "4c", 0.2101, 0.9284, 0.9372], ["H", "4c", 0.2255, 0.8371, 0.5566], ["H", "4c", 0.2202, 0.1613, 0.1264], ["H", "4c", 0.2316, 0.886, 0.2986], ["O", "4c", 0.1887, 0.0256, 0.0963], ["O", "4c", 0.2238, 0.883, 0.8367]], "relaxed_in": "r²SCAN+rVV10", "starting_structure": "a measured one from the Crystallography Open Database"}, "ground_state": {"method": "r²SCAN+rVV10", "program": "our DFT code", "energy_above_hull_meV_per_atom": 111, "magnetic_order": "none"}, "notes_on_the_results": {"notes": ["What a shell has below the lowest energy that is counted, as in the 2s bands of N, O and F, is left out, so its count can be short. That limit may run through a band here, so the marks and centres of H 1s may depend on it.", "The remaining notes are on the crystal's structure and ground state.", "Its volume ends 5% smaller than in the measured structure from which it began. The calculation leaves out thermal and zero-point expansion."]}, "run_times": {"this_property": ["Our DFT code, r²SCAN+rVV10 single point with density of states (60 atoms, 75 k-points, 700-point k-mesh for the density of states): 3.8 min on 16 vCPUs (Intel Xeon)."]}}